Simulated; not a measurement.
{"subject": "α-Ga₂O₃ with Zr on 1.56% of the Ga sites (6.5×10²⁰ cm⁻³)", "series": ["Dopants on 1.56% of the Ga sites of α-Ga₂O₃ (6.5×10²⁰ cm⁻³)", "Zr on Ga in α-Ga₂O₃"], "host": {"name": "α-Ga₂O₃", "space_group": "R-3c", "conventional_vectors_ang": {"a": [4.986, 0.0, 0.0], "b": [-2.493, 4.318, 0.0], "c": [0.0, 0.0, 13.444]}, "about": "Its lattice was relaxed beforehand in our DFT code, with r²SCAN.", "conduction_edge_at": "Γ", "valence_edge_at": "0.45 of the way from Γ to X"}, "cell": {"about": "One neutral dopant in a periodic cell with the undoped lattice, so the dopants form an ordered array, all of them substitutional, with no pairs, clusters or compensating defects. It doesn't show whether so much can be dissolved, or how much of it would be active in a real sample. In particular, one neutral dopant can't form a negative DX centre by taking another's electron.", "formula": "Ga63O96Zr", "nearest_dopants_apart_ang": 12.4, "vectors_ang": [[9.971, 5.757, 4.481], [-9.971, 5.757, 4.481], [0.0, -11.514, 4.481]]}, "structure": {"method": "r²SCAN in VASP 6.6.1 (our patched build), on a k-mesh of 3×3×3, through Γ, with our own optimiser. PBEsol first relaxed 6 starts with no symmetry in a cell of 80 atoms: the dopant on its site, with its neighbours moved out or in, with a bond broken in either of two ways, and shaken. r²SCAN then relaxed the lowest few there, each with the symmetry that it nearly had, and the best once more with no symmetry and a bond stretched. The lowest, and up to three others that might be lower at this concentration, were then relaxed in this cell. A form with less symmetry is taken only if it's lower by about 0.03 eV. In r²SCAN, a dopant whose valence differs from the replaced atom's began with a moment, and unless one is given lost it, or was lower without it. A hybrid's own relaxation, which wasn't run, might trap a carrier that this leaves free.", "site": "Ga site, beside 6 O", "point_group": "3", "keeps_the_site's_symmetry": true, "dopant's_move_ang": 0.06, "bonds_ang": ["O 2.003", "O 2.003", "O 2.003", "O 2.160", "O 2.160", "O 2.160"], "the_replaced_atom's_bonds_ang": ["O 1.927", "O 1.927", "O 1.927", "O 2.071", "O 2.071", "O 2.071"], "atoms_near_the_dopant_ang": ["Zr 0.000 0.000 0.000", "O -1.837 0.106 -0.790", "O 1.011 1.538 -0.790", "O 0.827 -1.644 -0.790", "O -0.743 -1.353 1.511", "O -0.800 1.320 1.511", "O 1.544 0.033 1.511", "Ga 0.000 0.000 2.974", "Ga -2.562 1.477 0.678", "Ga 0.001 -2.957 0.678", "Ga 2.560 1.480 0.678", "O -1.496 -2.872 -0.753", "O -1.739 2.732 -0.753", "O 3.235 0.140 -0.753", "Ga -2.532 -1.489 -1.631", "Ga -0.024 2.937 -1.631", "Ga 2.556 -1.448 -1.631", "O 1.731 -0.117 -2.983", "O -0.967 -1.441 -2.983", "O -0.764 1.557 -2.983", "Ga 2.515 1.467 -2.200", "Ga 0.013 -2.911 -2.200", "Ga -2.528 1.444 -2.200", "Ga -2.503 -1.452 2.324", "Ga -0.006 2.893 2.324", "Ga 2.509 -1.441 2.324", "O -3.466 -0.007 1.477", "O 1.727 3.005 1.477", "O 1.739 -2.999 1.477", "Ga 0.000 0.000 -3.841", "O 0.985 -1.442 3.725", "O 0.757 1.574 3.725", "O -1.742 -0.132 3.725"]}, "lattice_strain": {"method": "r²SCAN in VASP 6.6.1 (our patched build): the doped cell's stress, less the undoped cell's and corrected for the plane waves' cutoff and the forces left on its atoms, over the host's stiffness. This is the strain that would free the cell, to first order, averaged over the dopant's orientations. It includes the free carriers' own effect. The bands below are at the undoped lattice, and the gap's further change is the undoped host's under this strain, in r²SCAN.", "known_error": "Against measured lattices, for 17 dopants in Si, Ge, diamond, GaAs, GaSb and two oxides, the median error in the strain over the dopants' density was 0.25 Å³, or 9%, with every sign right, which passed our check. In those oxides, Nb's in SrTiO₃ was 1% too large, and Sn's in In₂O₃ 37% too small. It has no layered host.", "mean_linear_strain_percent": 0.309, "by_axis_percent": {"across c": 0.322, "along c": 0.283}, "linear_strain_over_the_dopants'_density_ang3": 4.77, "gap's_further_change_eV": -0.104}, "bands": {"method": "Each method is a self-consistent run in VASP 6.6.1 (our patched build) on the structure above, with a Gaussian smearing of 0.08 eV and no spin–orbit coupling. Our own script unfolds its orbitals by projecting them on the host's Bloch states. A doped cell's band edge is where most of the weight of the host's edge state has gone, so the dopant's own states may lie in the gap beyond it. Where the dopant splits degenerate states, an edge or valley is the mean of those that fold onto one k-point of the cell. Changes are from the same cell with no dopant, and an edge's own shift is against the mean potential at the cores of the host's atoms beyond the dopant's neighbours. A share on an atom is that of the weight within all the atoms' spheres. Carriers count as free where over half of their orbital (or 35%, if that gives a whole number of them) lies on the host's few states nearest the edge, or nearly all on its nearest dozen, and the edge itself holds some. Two filled orbitals that share one such state evenly count as one. The plane waves reach 430 eV, with the PAW files Ga_d_GW, O_GW and Zr_sv. The undoped host's Fermi surface for that many carriers comes from fine k-meshes of its primitive cell, in the same method, at 0 K, and gives the rigid bands' values. The unfolded band's shift and slope at one pair of k-points then give the values with the dopant, and those with the same carriers in a uniform background in its place. Those points lie away from the array's Bragg planes, on HSE06's surface for the nearest of 0.5, 1, 2 or 3 carriers in the cell. An ordered array also slows an orbital just by mixing in the host's states that it folds nearby, as a random alloy wouldn't. So the slope is divided by that which the same mixture of up to 14 of the nearest would have in the rigid bands. The Fermi level and the edges keep the array's repulsion between those states, except among nearly level ones, whose mean is taken. The optical mass is ne²/ε₀ωp², with ωp unscreened, so a measured plasma edge lies lower by about √ε∞. It has no enhancement by phonons. None of these functionals has the carriers' dynamical screening, which narrows a real doped crystal's gap, and only the hybrid has part of their exchange. The array folds host states near the conduction edge onto each other, and the dopant's self-consistent potential mixes them. The scattering potential is the root-mean-square matrix element between those that first become nearly level, about 1.04 eV from the edge and 0.59 Å⁻¹ apart, times the cell's volume. Where a second band is nearly level at the same wavevector, the mean includes the element with it too, which may be zero by symmetry. In the Born approximation the rate of scattering between them goes as its square. It isn't a mobility, and says nothing of scattering between other states. It's left out where the dopant mixes them strongly with further levels. Levels are from the doped cell's valence edge, and their ranges are over the k-points that were run. The dopant's own are the states with over a quarter of their weight on it, within the energies that were looked at.", "known_error": "The masses missed our check against measured plasma energies: for 10 pairs of host and dopant, HSE06's median error was 32%, and the meta-GGAs' 19 to 34%. In HSE06, Mo in In₂O₃ got no mass, and counts as a miss. P in Ge was within 1%, Sn in In₂O₃ about 10% too light, C in GaAs 45% too heavy, and Nb in SrTiO₃ 65% too light. Two labs' masses for Al in ZnO themselves differ by a factor of 1.8. The rise of the absorption edge, or of the Fermi level over the valence edge, missed our check: for 10 donors in oxides and GaN, HSE06's was always above the measured one, by a median of 0.24 eV, or 82%, and the meta-GGAs' by 0.23 to 0.29 eV. It had the right order in 39 of the 41 pairs of one lab's samples that differ by over 0.05 eV. The gap's narrowing by carriers missed our check: for Si in β-Ga₂O₃ and Zn in GaAs, HSE06 gave only about 12% of that inferred from measurements, and the meta-GGAs about 5%. In our tests on F in ZnO and Al in Si, a cutoff of 620 eV with finer grids moved the meta-GGAs' change of gap, Fermi level and mass by at most 1%. For Al in 54 atoms of Si, a finer k-mesh moved HSE06's by 3%, 1% and under 1%. The array's shape matters. For 147 dopants in two shapes of cell, scaled to one concentration, r²SCAN's change of gap differed by a median of 0.012 eV (28% of it), and for one in ten by over 0.04 eV, or more than its own size. Between two shapes of cell, for 120 donors and acceptors in r²SCAN, the dopant's effect on the Fermi level differed by a median of 0.006 eV (2% of its depth), and for one in ten by over 0.04 eV (9%). Its effect on the mass differed by under 4% of the mass for nine in ten.", "r²SCAN, a meta-GGA": {"k_mesh": "3×3×3, through Γ", "spin": "It was run without spin.", "outcome": "Each dopant gives 1 free electron to the host's conduction band, or 6.5×10²⁰ cm⁻³.", "undoped_gap_eV": 3.513, "gap_change_eV": 0.059, "conduction_edge": {"shift_eV": 0.03, "weight_kept_percent": 98, "on_the_dopant_percent": 0.2}, "valence_edge": {"shift_eV": -0.029, "weight_kept_percent": 97, "on_the_dopant_percent": 0.0}, "free_electrons": {"with_the_dopant": {"fermi_level_above_the_conduction_edge_eV": 0.867, "fermi_level_above_the_valence_edge_eV": 4.438, "optical_mass_in_electron_masses": 0.379, "unscreened_plasma_energy_eV": 1.54}, "undoped_in_a_uniform_background": {"gap_change_eV": -0.009, "fermi_level_above_the_conduction_edge_eV": 0.885, "optical_mass_in_electron_masses": 0.373, "unscreened_plasma_energy_eV": 1.55}, "undoped_with_rigid_bands": {"fermi_level_above_the_conduction_edge_eV": 0.883, "optical_mass_in_electron_masses": 0.373, "optical_mass_by_axis": {"across c": 0.368, "along c": 0.384}, "unscreened_plasma_energy_eV": 1.55, "states_at_the_fermi_level_per_eV_cm3": 1.3e+21}, "rigid_bands'_change_with_spin_orbit_coupling": {"fermi_level's_depth_eV": 0.0, "optical_mass_percent": 0}}, "band_at_the_fermi_surface": {"slope_over_the_undoped_band's": 0.99, "with_only_the_seven_nearest_put_down_to_the_array": 0.98, "with_the_array's_own_slowing": 0.98, "weight_kept_percent": 98, "on_the_dopant_percent": 0.3, "on_the_replaced_atom_when_undoped_percent": 0.8}, "scattering_potential_for_electrons_eV_ang3": 25.0, "dopant's_own_levels": [{"shell": "d", "lies": "in the conduction band", "mean_eV": 5.42, "range_eV": [5.35, 5.59], "filled_percent": 0, "on_the_dopant_percent": 68}], "energies_looked_at_eV": [-1.2, 7.1]}, "TASK, a meta-GGA made for band gaps": {"k_mesh": "3×3×3, through Γ", "spin": "It was run without spin.", "outcome": "Each dopant gives 1 free electron to the host's conduction band, or 6.5×10²⁰ cm⁻³.", "undoped_gap_eV": 4.573, "gap_change_eV": 0.05, "conduction_edge": {"shift_eV": 0.02, "weight_kept_percent": 98, "on_the_dopant_percent": 0.2}, "valence_edge": {"shift_eV": -0.029, "weight_kept_percent": 97, "on_the_dopant_percent": 0.0}, "free_electrons": {"with_the_dopant": {"fermi_level_above_the_conduction_edge_eV": 0.808, "fermi_level_above_the_valence_edge_eV": 5.431, "optical_mass_in_electron_masses": 0.394, "unscreened_plasma_energy_eV": 1.51}, "undoped_in_a_uniform_background": {"gap_change_eV": -0.018, "fermi_level_above_the_conduction_edge_eV": 0.825, "optical_mass_in_electron_masses": 0.386, "unscreened_plasma_energy_eV": 1.52}, "undoped_with_rigid_bands": {"fermi_level_above_the_conduction_edge_eV": 0.822, "optical_mass_in_electron_masses": 0.387, "optical_mass_by_axis": {"across c": 0.381, "along c": 0.401}, "unscreened_plasma_energy_eV": 1.52, "states_at_the_fermi_level_per_eV_cm3": 1.4e+21}}, "band_at_the_fermi_surface": {"slope_over_the_undoped_band's": 0.98, "with_only_the_seven_nearest_put_down_to_the_array": 0.98, "with_the_array's_own_slowing": 0.98, "weight_kept_percent": 98, "on_the_dopant_percent": 0.5, "mostly_in_its_shell": "d", "on_the_replaced_atom_when_undoped_percent": 0.9}, "scattering_potential_for_electrons_eV_ang3": 29.0, "dopant's_own_levels": [{"shell": "d", "lies": "in the conduction band", "mean_eV": 6.11, "range_eV": [6.04, 6.23], "filled_percent": 0, "on_the_dopant_percent": 71}], "energies_looked_at_eV": [-1.2, 8.1]}, "LAK, a meta-GGA made for gaps and bonding": {"k_mesh": "3×3×3, through Γ", "spin": "It was run without spin.", "outcome": "Each dopant gives 1 free electron to the host's conduction band, or 6.5×10²⁰ cm⁻³.", "undoped_gap_eV": 3.834, "gap_change_eV": 0.06, "conduction_edge": {"shift_eV": 0.031, "weight_kept_percent": 98, "on_the_dopant_percent": 0.2}, "valence_edge": {"shift_eV": -0.029, "weight_kept_percent": 97, "on_the_dopant_percent": 0.0}, "free_electrons": {"with_the_dopant": {"fermi_level_above_the_conduction_edge_eV": 0.848, "fermi_level_above_the_valence_edge_eV": 4.742, "optical_mass_in_electron_masses": 0.382, "unscreened_plasma_energy_eV": 1.53}, "undoped_in_a_uniform_background": {"gap_change_eV": -0.006, "fermi_level_above_the_conduction_edge_eV": 0.865, "optical_mass_in_electron_masses": 0.376, "unscreened_plasma_energy_eV": 1.54}, "undoped_with_rigid_bands": {"fermi_level_above_the_conduction_edge_eV": 0.864, "optical_mass_in_electron_masses": 0.376, "optical_mass_by_axis": {"across c": 0.37, "along c": 0.388}, "unscreened_plasma_energy_eV": 1.54, "states_at_the_fermi_level_per_eV_cm3": 1.3e+21}}, "band_at_the_fermi_surface": {"slope_over_the_undoped_band's": 0.98, "with_only_the_seven_nearest_put_down_to_the_array": 0.98, "with_the_array's_own_slowing": 0.98, "weight_kept_percent": 98, "on_the_dopant_percent": 0.4, "on_the_replaced_atom_when_undoped_percent": 0.9}, "scattering_potential_for_electrons_eV_ang3": 25.0, "dopant's_own_levels": [{"shell": "d", "lies": "in the conduction band", "mean_eV": 5.56, "range_eV": [5.52, 5.6], "filled_percent": 0, "on_the_dopant_percent": 73}], "energies_looked_at_eV": [-1.2, 7.4]}, "no_result": {"HSE06": "It wasn't run in this cell."}, "agreement": "The methods agree on the number of free carriers. At the undoped lattice the gap widens in r²SCAN, TASK and LAK. Against the rigid bands', the optical mass changes by no more than 8% in r²SCAN, TASK and LAK."}, "run_times": ["PBEsol relaxation of a doped cell in VASP, 6 runs (80 atoms): 220 to 766 s each on 16 vCPUs (AMD EPYC, Intel Xeon).", "r²SCAN relaxation of a doped cell in VASP, 4 runs (80 to 160 atoms): 1,329 to 6,330 s each on 32 vCPUs (AMD EPYC, Intel Xeon).", "r²SCAN bands of the doped cell in VASP (160 atoms): 1,727 s on 32 vCPUs (Intel Xeon).", "r²SCAN bands of the undoped cell in VASP (160 atoms): 2,200 s on 32 vCPUs (AMD EPYC).", "r²SCAN bands of the undoped cell with carriers in a uniform background in VASP (160 atoms): 1,874 s on 32 vCPUs (Intel Xeon).", "TASK bands of the doped cell in VASP (160 atoms): 2,622 s on 32 vCPUs (Intel Xeon).", "TASK bands of the undoped cell in VASP (160 atoms): 2,181 s on 32 vCPUs (AMD EPYC).", "TASK bands of the undoped cell with carriers in a uniform background in VASP (160 atoms): 2,234 s on 32 vCPUs (AMD EPYC).", "LAK bands of the doped cell in VASP (160 atoms): 3,659 s on 32 vCPUs (Intel Xeon).", "LAK bands of the undoped cell in VASP (160 atoms): 1,767 s on 32 vCPUs (AMD EPYC).", "LAK bands of the undoped cell with carriers in a uniform background in VASP (160 atoms): 1,896 s on 32 vCPUs (Intel Xeon).", "r²SCAN stress of the doped cell in VASP (160 atoms): 2,413 s on 32 vCPUs (Intel Xeon).", "r²SCAN stress of the undoped cell in VASP (160 atoms): 3,319 s on 32 vCPUs (AMD EPYC)."]}